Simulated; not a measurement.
{"property": "binding of a point defect to a dislocation", "host": "GaSb", "host_structure": "zinc-blende", "dislocation": "30° Shockley partial", "burgers_vector": "1/6⟨112⟩, 2.50 Å long", "line": "⟨110⟩", "glide_plane": "{111}", "core": "Ga core", "form": "glide set, with its core atoms paired along the line", "defect": "Bi in place of Sb", "series": ["Substitutes for Sb, and its vacancy, at the 30° Shockley partial (Ga core) in GaSb, by defect", "Bi in place of Sb at the dislocations of GaSb, by dislocation"], "definition": "The defect's energy in the perfect crystal less that at its best place found at the core, each over the same cell without it, so that a positive value means attraction. The defect is defined by the atoms added and removed, and may take any shape. The main value has the Fermi level at the middle of each method's own gap, and on each side the charge that HSE06 makes stable there, among those found. The cores' own bands keep their filling.", "cell": "A periodic cell of 576 atoms, 17.3 Å long along the line, has two straight dislocations of opposite sign, joined by a ribbon of intrinsic stacking fault. Each lies 21 Å from the nearest other, and the cell was strained to cancel its mean stress, except along the line. The two cores are chemically unlike, and can carry opposite charges, which shifts each one's electrostatic potential. One dislocation takes the defect.", "method": "Plane-wave PAW DFT in our DFT code, at 0 K, with no vibrations or spin–orbit coupling. Every run has a cutoff of 330 eV (the middle of its fade, and below the program's default for many elements), with our DFT code's larger frozen core for Sb, and Gaussian smearing of 0.01 eV. r²SCAN relaxed the structures, at its own lattice. The values in HSE06 and a dielectric-dependent r²SCAN hybrid (6.4% exact exchange, which is 1/ε∞ in r²SCAN) are single points on those. Each supercell's energy follows our DFT code's search for lower electronic states, magnetic ones included. The reference is a perfect supercell of 576 atoms with the same length along the line. Forces are under 0.02 eV/Å, at the k-point (¼, ¼, ¼). Charged cells have Kumagai and Oba's correction, with r²SCAN's static permittivity (a mean of 16.8), and the two cells are aligned by the potential at the atoms farthest from the cores. A charge counts only where our own test finds its carriers bound to the defect, and not spread through the cell or along a core. A carrier that only a hybrid's own relaxation would trap is missed.", "search": "At the core the learned potential PET-MAD made 68 relaxations, from unlike sites and from random leaps. At each charge of the main search another learned potential relaxed 48 starts. DFT relaxed 15 structures: the lowest of those and some sites picked for their strain or bonding, and at other charges its own lowest and some with a bond opened. The perfect crystal was searched likewise, with 3 in DFT.", "known_errors": "This kind of calculation missed its small check against measurements. In Si, r²SCAN binds neutral O 44% and neutral B 90% more strongly than measured, and neutral Au 53% more weakly, though measurements average over sites. A weaker check of sites, mostly against images of nitride alloys, passed with 9 of 10: in eight cases in GaN, AlN and diamond (four from one experiment) r²SCAN puts the solute on the observed side of the core, as its size alone would, and in GaN it picks the dislocation that gathers more Al, but not the one that gathers more Mg. Binding energies in other hosts, and the charge levels, are unchecked. In 15 repeats, a cell with 1.8 times the atoms changed r²SCAN's binding by 0.025 eV (3%) on average, and by up to 0.08 eV (20%) for a charged dopant in GaAs. In 5, a longer line changed it by 0.016 eV (1%) on average. In 29 random cases, two searches from different seeds, one twice as wide and neither with exchanges of atoms, gave main values within 0.05 eV in 25. For a vacancy and an interstitial in SiC they differed by 0.6 and 0.7 eV (19 and 66%). In 6 cases the energy at some charge differed by over 0.1 eV, so the other charges and the levels are less sure. On 67 bindings in 14 semiconductors, r²SCAN in VASP differed by 0.024 eV (2%) on average, and at most by 0.18 eV (43%), for Cu in InP. That leaves out five in which VASP ended in another spin state, and those in which it gave no value. In 58 tests of r²SCAN, PBEsol and RPBE on small cells, these settings gave forces within 0.5% of those at 600 eV with the default cores.", "doubts": ["Some of these results are doubtful; see the notes after them."], "charge": {"at_the_core": 0, "in_the_perfect_crystal": 0}, "binding_energy_eV": {"r²SCAN": 0.1, "HSE06": 0.1, "dielectric-dependent r²SCAN hybrid": 0.1}, "agreement": "All find attraction. They span 0.00 eV, or 0% of their mean size.", "by_charge": {"+2": {"r²SCAN at the core": "4 Ga at 2.69–2.80 Å, 0.0 μB, but not stable while the clean core is neutral, so the core itself may hold these carriers", "r²SCAN in the perfect crystal": "leaves holes in a band"}, "+1": {"r²SCAN at the core": "leaves holes in a band", "r²SCAN in the perfect crystal": "not calculated"}, "0": {"r²SCAN at the core": "4 Ga at 2.69–2.82 Å, 0.0 μB", "r²SCAN in the perfect crystal": "4 Ga at 2.72 Å, 0.0 μB", "binding_eV": {"r²SCAN": 0.1, "HSE06": 0.1}}, "−2": {"r²SCAN at the core": "leaves electrons in a band", "r²SCAN in the perfect crystal": "leaves electrons in a band"}}, "charge_levels": {"about": "Transitions between the charges that count, in eV above the perfect crystal's valence edge, so with no shallow, hydrogen-like ones. HSE06 has only the charges that r²SCAN makes stable, or nearly so, in or near its gap, at the core or in the crystal. The core's are given only within the window in which the clean core stays neutral, as judged by the clean array's bands and by opening a bond to trap two carriers.", "r²SCAN": {"crystal's_gap": 0.42, "in_the_perfect_crystal": "none found", "window": [0.09, 0.36], "at_the_core": "none found", "binding_eV_with_the_Fermi_level_at_the_window's_ends": [0.1, 0.1]}, "HSE06": {"crystal's_gap": 0.78, "in_the_perfect_crystal": "none found", "window": [0.1, 0.69], "at_the_core": "none found", "binding_eV_with_the_Fermi_level_at_the_window's_ends": [0.1, 0.1]}}, "by_place": {"about": "r²SCAN's binding at each unlike place that it relaxed, with the charge 0 there and in the perfect crystal.", "columns": ["x from the core's middle (Å)", "y", "the clean site's volume (% over the crystal's)", "nearest atoms", "binding (eV)"], "rows": [[-0.5, -4.0, 3.8, "4 Ga at 2.69–2.82 Å", 0.1], [-0.5, -4.0, 5.3, "4 Ga at 2.69–2.83 Å", 0.1], [2.1, -0.5, 9.8, "4 Ga at 2.74–2.77 Å", 0.07], [9.5, -11.2, 0.1, "4 Ga at 2.72 Å", 0.0, "between the dislocations"], [2.4, -0.6, 1.1, "4 Ga at 2.68–2.74 Å", 0.0], [-1.2, 6.7, -2.5, "4 Ga at 2.67–2.71 Å", -0.06]]}, "structures_in_r²SCAN": {"about": "Of the main states. Atoms are given in Å from the guest, with z along the line, and at the core y normal to {111}. The crystal's nearest neighbours are 2.66 Å apart. A Löwdin charge depends on its basis, and suits only a comparison of the two places.", "clean_core": {"period_ang": 8.67, "in_8.67_ang_of_line": {"rings_of_3_4_5_or_7_atoms": {"5": 3}, "atoms_without_their_four_usual_neighbours": {"Ga bonded to 1 Ga and 3 Sb": 2}}, "shortest_and_longest_bonds_ang": {"Ga–Sb": [2.61, 2.76], "Ga–Ga": [2.51, 2.51]}, "least_and_greatest_bond_angle_deg": [87, 130]}, "at_the_core": {"ang_from_the_core's_middle": 4.0, "side": "away from the extra half-plane (stretched)", "clean_site's_Voronoi_volume_percent_over_the_crystal's": 3.8, "clean_site's_neighbours": {"Ga": 4}, "electron's_potential_energy_at_the_clean_site_over_the_far_atoms'_eV": 0.03, "nearest_atoms": "4 Ga at 2.69–2.82 Å", "ang_off_its_site": 0.03, "host_atoms_that_moved_over_0.3_bonds": 0, "Lowdin_charge_e": 0.22, "moment_added_to_the_cell_muB": 0.0, "atoms": ["Bi 0.00 0.00 0.00", "Ga -1.39 0.86 2.14", "Ga -0.04 -2.75 0.13", "Ga 2.63 0.81 0.52", "Ga -1.44 0.84 -2.28", "Sb -1.52 3.49 1.67", "Sb 3.82 -0.13 -1.67", "Sb -0.03 -0.01 -4.32", "Sb 1.22 -3.65 -2.01", "Sb -0.03 -0.01 4.37", "Sb -3.90 -0.09 2.07", "Sb -2.57 -3.65 0.03", "Sb 1.22 -3.65 2.35", "Sb -3.93 -0.11 -2.28", "Sb 2.94 3.43 0.95", "Ga 0.64 4.56 0.43", "Ga 2.51 0.83 -3.81", "Sb 3.81 -0.12 2.72", "Sb -1.75 3.46 -2.62"]}, "in_the_perfect_crystal": {"nearest_atoms": "4 Ga at 2.72 Å", "ang_off_its_site": 0.0, "host_atoms_that_moved_over_0.3_bonds": 0, "Lowdin_charge_e": 0.23, "moment_added_to_the_cell_muB": 0.0, "relaxation_volume_from_the_cell's_pressure_ang3": 5.8, "atoms": ["Bi 0.00 0.00 0.00", "Ga -1.28 0.91 -2.22", "Ga -1.28 0.91 2.22", "Ga 0.00 -2.72 0.00", "Ga 2.56 0.91 0.00", "Sb 0.00 0.00 4.35", "Sb 0.00 0.00 -4.35", "Sb 1.26 -3.56 2.18", "Sb 3.77 0.00 2.18", "Sb 1.26 -3.56 -2.18", "Sb -2.52 -3.56 0.00", "Sb -1.26 3.56 -2.18", "Sb -1.26 3.56 2.18", "Sb 2.51 3.56 0.00", "Sb -3.77 0.00 2.18", "Sb -3.77 0.00 -2.18", "Sb 3.77 0.00 -2.18"]}}, "notes_on_the_results": {"doubts": ["Our DFT code warned of gap_may_close in HSE06 and the dielectric-dependent r²SCAN hybrid."]}, "run_times": ["r²SCAN relaxation of the host alone in the dipole's cell, with a search for lower electronic states, in our DFT code (576 atoms): 65 s on one H100.", "a search of a defect's sites and shapes, with the learned potential PET-MAD, 2 runs (576 atoms): 141 to 328 s each on 16 vCPUs (AMD EPYC, Intel Xeon).", "r²SCAN relaxation of the defect in the dipole's cell, with a search for lower electronic states, in our DFT code, 15 runs (576 atoms): 61 to 160 s each on one H100.", "relaxations with a learned potential, and not DFT, 7 runs (576 atoms): 4 to 7 s each on one shared H100.", "r²SCAN relaxation of the host after the guest has left, in the dipole's cell, with a search for lower electronic states, in our DFT code (576 atoms): 98 s on one H100.", "HSE06 single point of the defect in the dipole's cell, with a search for lower electronic states, in our DFT code, 2 runs (576 atoms): 145 to 146 s each on one H100.", "HSE06 single point of the host alone in the dipole's cell, with a search for lower electronic states, in our DFT code (576 atoms): 136 s on one H100.", "r²SCAN relaxation of carriers that the clean core traps, in the dipole's cell, with a search for lower electronic states, in our DFT code, 2 runs (576 atoms): 66 to 72 s each on one H100.", "HSE06 single point of carriers that the clean core traps, in the dipole's cell, with a search for lower electronic states, in our DFT code (576 atoms): 133 s on one H100.", "dielectric-dependent r²SCAN hybrid single point of the defect in the dipole's cell, with a search for lower electronic states, in our DFT code (576 atoms): 180 s on one H100.", "dielectric-dependent r²SCAN hybrid single point of the host alone in the dipole's cell, with a search for lower electronic states, in our DFT code (576 atoms): 178 s on one H100.", "r²SCAN relaxation of the host alone in the perfect supercell, with a search for lower electronic states, in our DFT code (576 atoms): 57 s on one H100.", "r²SCAN relaxation of the defect in the perfect supercell, with a search for lower electronic states, in our DFT code, 3 runs (576 atoms): 60 to 85 s each on one H100.", "HSE06 single point of the defect in the perfect supercell, with a search for lower electronic states, in our DFT code (576 atoms): 145 s on one H100.", "HSE06 single point of the host alone in the perfect supercell, with a search for lower electronic states, in our DFT code (576 atoms): 136 s on one H100.", "dielectric-dependent r²SCAN hybrid single point of the defect in the perfect supercell, with a search for lower electronic states, in our DFT code (576 atoms): 179 s on one H100.", "dielectric-dependent r²SCAN hybrid single point of the host alone in the perfect supercell, with a search for lower electronic states, in our DFT code (576 atoms): 161 s on one H100."]}